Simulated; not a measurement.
{"formula": "YPtP", "space_group": "P-6m2", "property": "surface energy and work function", "of": {"face": "(1 0 -1 1)", "terminations": ["Pt, with Y at 0.44 Å beneath it as cut", "P, with Y at 0.44 Å beneath it as cut"]}, "method": {"name": "r²SCAN on a slab", "program": "dft", "known_error": "In our r²SCAN tests, work functions were 0.2 eV too low on average and up to 0.7 (37 faces of 16 crystals), and five elements' mean surface energies within 21% of measurement; compounds' are untested."}, "notes": ["The surface stress is rough: in our test on one face of a metal, it went from 0.8 to 1.9 N/m with the mesh and the thickness.", "The cut breaks 13.8 Y–P (3.07 Å), 13.8 Y–Pt (3.07 Å) and 4.6 Pt–P (2.37 Å) bonds per nm², for the two new faces together.", "The slab's two sides differ, so its energy and stress are their means, and any pair of numbers is in the order of the terminations.", "The slab is bare and stoichiometric. A learned potential (PET-OMat) chose its cut and starting positions, from which r²SCAN relaxed it, with its middle held. A reconstruction may have been missed, and no other thickness was tried.", "The values leave out spin–orbit coupling."], "structure": {"cell": {"a": 4.101, "c": 3.92}, "sites": [["Y", "1a", 0, 0, 0], ["Pt", "1d", "1/3", "2/3", 0.5], ["P", "1f", "2/3", "1/3", 0.5]], "relaxed_in": "r²SCAN", "starting_structure": "a calculated one from the Materials Project", "slab": {"atoms": 18, "thickness_A": 15.8, "surface_cell": {"a": 4.1, "b": 5.67, "gamma": 68.8}}}, "values": {"mean_surface_energy_J_per_m2": 1.22, "work_function_eV": [3.77, 3.92], "mean_tensile_surface_stress_averaged_over_directions_N_per_m": 0.5, "outer_atoms_move_out_from_slab_middle_A": [{"Pt": -0.29}, {"P": -0.16}]}, "ground_state": {"method": "r²SCAN", "program": "dft", "energy_above_hull_meV_per_atom": 0, "magnetic_order": "none"}, "run_times": {"this_property": ["The learned potential PET-OMat, first guess at the structure, which DFT may not use (3 atoms): 8 s on 4 vCPUs (AMD EPYC).", "The learned potential PET-OMat, screening and relaxations of candidate slabs, 3 runs (at most 112 atoms): from 25 s (1 face) to 1.7 min (12 faces) on 16 vCPUs (AMD EPYC), summing to 2.6 min.", "r²SCAN relaxation in a fixed cell, 4 runs (cell with vacuum): from 14 s (12 atoms, 90 k-points, 5 steps) to 60 s (24 atoms, 54 k-points, 5 steps) on 16 vCPUs (AMD EPYC), summing to 2.2 min.", "r²SCAN single point, 5 runs: from 14 s (6 atoms, 1,904 k-points) to 68 s (24 atoms, 112 k-points, cell with vacuum) on 16 vCPUs, summing to 2.7 min.", "r²SCAN single point, 2 runs (3 atoms): 43 s (3,724 k-points) and 91 s (4,900 k-points) on 4 vCPUs (AMD EPYC).", "Together these used 2.1 vCPU-hours.", "These runs were for 4 cuts of its faces together."]}}